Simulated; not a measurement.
{"formula": "BiGaO3", "space_group": "P4mm", "property": "lattice thermal conductivity", "of": {"temperature_K": 300}, "method": {"name": "harmonic phonons by finite displacements in r²SCAN", "program": "Our DFT code for the forces and phonopy 4.13 for the interpolation, with our own scripts for the force constants and sums", "known_error": "In our tests of r²SCAN, 11 of 136 crystals with a measured structure had an imaginary mode, and in 7 crystals whose lowest mode was at 20i to 73i cm⁻¹, VASP's lay within 9 cm⁻¹ of it."}, "notes": ["Wavevectors q are in the reciprocal axes of the conventional cell.", "The vibrations are calculated without spin–orbit coupling, which can shift them with such heavy atoms.", "The remaining notes are on the crystal's structure and ground state.", "With spin–orbit coupling a gap in r²SCAN is usually too narrow, so it needn't be nearer the real one than the gap without."], "caution": "Some of these results are doubtful; see the notes after them.", "structure": {"cell": {"a": 3.675, "c": 4.746}, "sites": [["Bi", "1a", 0, 0, 0], ["Ga", "1b", 0.5, 0.5, 0.4394], ["O", "1b", 0.5, 0.5, 0.8218], ["O", "2c", 0.5, 0, 0.2947]], "relaxed_in": "r²SCAN", "starting_structure": "a calculated one from the Open Quantum Materials Database"}, "values": {"conductivity_W_per_m_K": null}, "ground_state": {"method": "r²SCAN", "program": "our DFT code", "energy_above_hull_meV_per_atom": 35, "magnetic_order": "none"}, "notes_on_the_results": {"notes": ["No conductivity was calculated, since the Boltzmann equation needs every phonon to be real.", "There are imaginary modes at 6 of the 10 wavevectors that were calculated. The lowest calculated mode is 57i cm⁻¹ at q = (1/4, 1/4, 0). It has 64% of its kinetic energy on O and 32% on Bi, and moves the atoms mostly perpendicular to c. O moves furthest. So the crystal would distort at 0 K, unless zero-point motion prevents it. Heat can make such a structure stable, which harmonic phonons can't show.", "The remaining notes are on the crystal's structure and ground state.", "Another structure of this formula, a measured one (COD 4002370) in space group Pcca, lies 19 meV per atom below the crystal.", "Without spin–orbit coupling, a wide gap in r²SCAN of an oxide of Bi is typically within about 10% of the measured edge of absorption."]}, "run_times": {"this_property": ["Our DFT code, r²SCAN single point, 9 runs (5 atoms, 512 k-points): 14 to 24 s each on 4 vCPUs (AMD EPYC), summing to 3.3 min.", "Our DFT code, r²SCAN single point, 48 runs: from 9 s (10 atoms, 256 k-points) to 29 s (20 atoms, 128 k-points) on 16 vCPUs, summing to 14 min.", "Our DFT code, r²SCAN DFPT permittivity and Born charges with their ground state (5 atoms, 150 k-points, further k-points of its own for the field's response): 24 s on 4 vCPUs (AMD EPYC).", "phonopy, phonon spectrum and thermal properties from given force constants (5 atoms): 2 s on 4 vCPUs (AMD EPYC).", "phonopy, phonon density of states from given force constants (5 atoms): 1 s on 4 vCPUs (AMD EPYC).", "Together these used 3.9 vCPU-hours."]}}